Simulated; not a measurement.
{"formula": "Zn3BeSe4", "space_group": "I-42m", "property": "point defect", "of": {"defect": "Zn on Se's site"}, "method": {"name": "r²SCAN supercell at one k-point, searched from several starting structures in PBEsol, corrected for its size, and set against HSE06's band edges", "program": "VASP 6.6.1, with our DFT code for the band edges and the permittivity, and pydefect 0.10.1 for the correction"}, "notes": ["Charges from +2 to −4 were calculated, in a supercell of 48 atoms whose images lie 10.4 Å apart. There, at one mean-value k-point, away from Γ, VASP relaxed 22 defect structures with PBEsol, and then, with r²SCAN, the best at each charge that the defect held. A relaxation stops, often at its first step in the second functional, once it is predicted to gain under 4 meV more in the first or 8 meV in the second, and that gain is counted. One that runs out of steps may have up to 50 meV left. The size correction (after Kumagai and Oba) uses a static permittivity of 9.0 to 9.1 by axis.", "The remaining notes are on the crystal's structure and ground state.", "The gap in r²SCAN is typically 20 to 30% too narrow, by our tests."], "caution": "Some of these results are doubtful; see the notes after them.", "values": {"host_band_gap_eV": 2.98, "stable_charges": [2, 1, 0, -1, -2], "transition_levels": [{"charges": "+2/+1", "above_valence_band_eV": 1.32, "below_conduction_band_eV": 1.66}, {"charges": "+1/0", "above_valence_band_eV": 1.57, "below_conduction_band_eV": 1.4}, {"charges": "0/-1", "above_valence_band_eV": 2.18, "below_conduction_band_eV": 0.8}, {"charges": "-1/-2", "above_valence_band_eV": 2.91, "below_conduction_band_eV": 0.07}], "formation_energy_with_fermi_level_at_valence_band_top_eV": {"+2": 0.05, "+1": 1.38, "0": 2.95, "-1": 5.13, "-2": 8.04}, "formation_energy_with_fermi_level_in_mid_gap_eV": 2.86, "growth_for_these_energies": {"favours_the_defect": "most", "chemical_potentials_from_elements_at_0_K_eV": {"Zn": 0.0, "Se": -1.7}, "in_equilibrium_with": ["the phases into which the crystal would decompose, in its place", "elemental Zn", "solid ZnSe from the Materials Project"]}, "opposite_growth": {"chemical_potentials_from_elements_at_0_K_eV": {"Zn": -1.7, "Se": 0.0}, "in_equilibrium_with": ["the phases into which the crystal would decompose, in its place", "elemental Se", "solid ZnSe from the Materials Project"], "adds_to_formation_energy_eV": 3.4}, "unpaired_electrons": {"+2": 0, "+1": 1, "0": 0, "-1": 1, "-2": 0}, "capture_of_a_carrier": {"charge_before": 0, "captures": "hole", "zero_phonon_line_eV": 1.57, "relaxation_energy_eV": 0.79, "mean_phonon_energy_meV": 21, "huang_rhys_factor": null, "classical_barrier_to_nonradiative_capture_eV": 0.2, "emission_peak_if_radiative_eV": 0.79, "emission_width_at_300_K_eV": 0.49}}, "structure": {"cell": {"a": 5.542, "c": 11.049}, "sites": [["Zn", "2a", 0, 0, 0], ["Zn", "4d", 0, 0.5, 0.25], ["Be", "2b", 0, 0, 0.5], ["Se", "8i", 0.2342, 0.2342, 0.3815]], "relaxed_in": "r²SCAN", "starting_structure": "a calculated one from the Alexandria database"}, "ground_state": {"method": "r²SCAN", "program": "our DFT code", "energy_above_hull_meV_per_atom": 10, "magnetic_order": "none"}, "notes_on_the_results": {"notes": ["Aligned by the mean electrostatic potential, HSE06's valence-band top lies 0.33 eV below r²SCAN's, and its conduction-band bottom 0.18 eV above r²SCAN's, whose gap is 2.47 eV with the supercell's settings. Unless it is said below, a deep level stays put while those edges move, so its depth changes by that edge's shift.", "At a charge of −2, it has 1 Be at 2.13 Å and 3 Zn at 2.36 to 2.43 Å, where Se had 1 Be at 2.25 Å and 3 Zn at 2.45 Å, and lies 0.6 Å off the site, and one Zn atom has moved 1.1 Å off its site. At a charge of −1, with one unpaired electron and 68% of the atoms' spin on two Zn and one Be, it has 1 Be at 2.24 Å and 3 Zn at 2.36 to 2.49 Å, where Se had 1 Be at 2.25 Å and 3 Zn at 2.45 Å, and lies 0.4 Å off the site, and 2 Zn atoms have moved 0.7 to 0.8 Å off their sites. At a charge of 0, it has 1 Be at 2.33 Å and 3 Zn at 2.48 to 2.51 Å, where Se had 1 Be at 2.25 Å and 3 Zn at 2.45 Å, and lies 0.3 Å off the site, and 2 Zn atoms have moved 0.7 Å off their sites. At a charge of +1, with one unpaired electron and 66% of the atoms' spin on two Zn and one Be, it has 1 Be at 2.38 Å and 3 Zn at 2.48 to 2.84 Å, where Se had 1 Be at 2.25 Å and 3 Zn at 2.45 Å. At a charge of +2, it has 1 Be at 2.70 Å and 3 Zn at 2.78 to 2.89 Å, where Se had 1 Be at 2.25 Å and 3 Zn at 2.45 Å.", "These energies put the crystal 10 meV per atom above its competing phases of other formulas, which is within the functional's error, so it is taken as level with them, which narrows the chemical potentials' range or fixes them.", "At a charge of 0 the defect can capture a hole from the valence-band top, which frees 1.57 eV. The atoms then move, by 13.2 amu^½ Å in mass-weighted distance, and give 0.79 eV to phonons, so the emission peaks at 0.79 eV. Of that relaxation, 0.10 eV is the correction for the cell's size, mostly for the ions' polarisation beyond it. The motion and its forces are only those within the cell. By the forces that set off that motion, the phonons' mean energy is 21 meV, and so the Huang–Rhys factor is 37. That makes the band 0.30 eV wide at half its height in the cold, and 0.49 eV at 300 K. The two states' parabolas cross 0.20 eV up, which is the classical barrier to capture without light. Any error in HSE06's gap passes into these energies. Stiff modes rule the phonons' mean energy, and far softer ones the atoms' motion, so that Huang–Rhys factor can't be trusted. In our tests in GaN, this method's emission peaks were 0.15 to 0.9 eV too low.", "That near the conduction-band bottom, and at so high a charge, (−1/−2) may not lie in the gap at all, given the error of the correction for the cell's size.", "With the Fermi level at the valence-band top, the formation energy is 12.09 eV at a charge of −3 and 16.68 eV at −4. By these runs those charges are never stable, and in a larger cell the defect may not keep them.", "The level (−1/−2) lies inside r²SCAN's own conduction band, and would leave the gap if it moved with that edge to HSE06's. Only the nearest neighbours are listed, so longer bonds may be left out. HSE06 often makes so wide a gap too narrow, by a few tenths of an eV or, in the widest, by over 2 eV, so levels may lie further from one edge or both than is given, and one just inside the true gap may be missed. The edges' error also passes into the formation energies of charged states, and of those with a shallow or localised carrier."], "on_the_method": {"known_error": "This sort of defect wasn't checked systematically, but donors' levels deeper than 0.1 eV were 0.4 eV from measured ones on average, and anion vacancies' 0.6 eV; formation energies were 0.5 eV off for Schottky and Frenkel pairs, nearly all in halides, and a like calculation of neutral oxygen vacancies was 0.8 eV off."}}, "run_times": {"this_property": ["Our DFT code, r²SCAN single point (8 atoms, 75 k-points): 7 s on 4 vCPUs (AMD EPYC).", "Our DFT code, HSE06 single point (8 atoms, 75 k-points): 23 s on 16 vCPUs (AMD EPYC).", "Our DFT code, r²SCAN single point with band energies (8 atoms, 147 k-points, bands at 4 k-points): 8 s on 4 vCPUs (AMD EPYC).", "Our DFT code, r²SCAN DFPT Γ-point phonons, permittivity and Born charges with their ground state (8 atoms, 5×5×5 k-mesh, further k-points of its own for the field's response): 26 s on 16 vCPUs (AMD EPYC).", "pydefect, finite-size charge corrections, 27 runs: 2 s each on 4 vCPUs (AMD EPYC), summing to 54 s.", "Its runs, timed or not, include those on the perfect crystal, and any on an element, but not those behind its hull of competing phases."]}}